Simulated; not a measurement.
{"formula": "Sr(NO2)2·H2O", "space_group": "P2_1", "property": "electric field gradients and quadrupole couplings", "method": {"name": "r²SCAN", "program": "dft", "known_error": "In our tests on 74 crystals, 83 quadrupole couplings of various elements lay typically 10% from the measured ones, and within 25% four times in five, though small ones can be far off."}, "notes": ["The gradients are for atoms at rest. Vzz is the tensor's principal value of largest size. A coupling is the size of eQVzz/h, for the isotope's tabulated quadrupole moment Q (Stone, IAEA, INDC(NDS)-0833, 2021). A site's number counts its element's sites in the structure's order.", "Our tests had no ²H, and no ¹⁴N in a molecule. Where water or a CH₃, NH₃ or NH₄ group turns, a measured coupling is an average, and can be far smaller.", "The remaining notes are on the crystal's structure and ground state.", "The gap in r²SCAN is typically 20 to 30% too narrow, by our tests."], "caution": "Some of these results are doubtful; see the notes after them.", "values": {"sites": {"Sr1": {"Vzz_1e21_V_per_m2": 2.74, "asymmetry": 0.57, "isotope": "87Sr", "quadrupole_coupling_size_MHz": 20.2, "highest_NQR_line_MHz": 3.27}, "Sr2": {"Vzz_1e21_V_per_m2": 3.16, "asymmetry": 0.8, "isotope": "87Sr", "quadrupole_coupling_size_MHz": 23.3, "highest_NQR_line_MHz": 3.68}, "N1": {"Vzz_1e21_V_per_m2": -12.5, "asymmetry": 0.33, "Vzz_axis": "at 57° to its shortest bond (to O)", "isotope": "14N", "quadrupole_coupling_size_MHz": 6.15, "highest_NQR_line_MHz": 5.13}, "N2": {"Vzz_1e21_V_per_m2": -11.5, "asymmetry": 0.28, "Vzz_axis": "at 56° to its shortest bond (to O)", "isotope": "14N", "quadrupole_coupling_size_MHz": 5.7, "highest_NQR_line_MHz": 4.67}, "N3": {"Vzz_1e21_V_per_m2": -11.7, "asymmetry": 0.29, "Vzz_axis": "at 56° to its shortest bond (to O)", "isotope": "14N", "quadrupole_coupling_size_MHz": 5.76, "highest_NQR_line_MHz": 4.73}, "N4": {"Vzz_1e21_V_per_m2": -11.7, "asymmetry": 0.3, "Vzz_axis": "at 57° to its shortest bond (to O)", "isotope": "14N", "quadrupole_coupling_size_MHz": 5.79, "highest_NQR_line_MHz": 4.77}, "H1": {"Vzz_1e21_V_per_m2": 3.58, "asymmetry": 0.11, "isotope": "2H", "quadrupole_coupling_size_MHz": 0.248, "highest_NQR_line_MHz": 0.192}, "H2": {"Vzz_1e21_V_per_m2": 3.28, "asymmetry": 0.11, "isotope": "2H", "quadrupole_coupling_size_MHz": 0.227, "highest_NQR_line_MHz": 0.177}, "H3": {"Vzz_1e21_V_per_m2": 3.47, "asymmetry": 0.11, "isotope": "2H", "quadrupole_coupling_size_MHz": 0.24, "highest_NQR_line_MHz": 0.186}, "H4": {"Vzz_1e21_V_per_m2": 3.58, "asymmetry": 0.12, "isotope": "2H", "quadrupole_coupling_size_MHz": 0.247, "highest_NQR_line_MHz": 0.193}, "O1": {"Vzz_1e21_V_per_m2": -18.2, "asymmetry": 0.64, "isotope": "17O", "quadrupole_coupling_size_MHz": 11.3, "highest_NQR_line_MHz": 3.17}, "O2": {"Vzz_1e21_V_per_m2": -18.7, "asymmetry": 0.61, "isotope": "17O", "quadrupole_coupling_size_MHz": 11.6, "highest_NQR_line_MHz": 3.26}, "O3": {"Vzz_1e21_V_per_m2": -18.6, "asymmetry": 0.67, "isotope": "17O", "quadrupole_coupling_size_MHz": 11.5, "highest_NQR_line_MHz": 3.21}, "O4": {"Vzz_1e21_V_per_m2": -12.9, "asymmetry": 0.85, "isotope": "17O", "quadrupole_coupling_size_MHz": 7.98, "highest_NQR_line_MHz": 2.16}, "O5": {"Vzz_1e21_V_per_m2": -12.6, "asymmetry": 0.86, "isotope": "17O", "quadrupole_coupling_size_MHz": 7.83, "highest_NQR_line_MHz": 2.12}, "O6": {"Vzz_1e21_V_per_m2": -19.0, "asymmetry": 0.62, "isotope": "17O", "quadrupole_coupling_size_MHz": 11.8, "highest_NQR_line_MHz": 3.32}, "O7": {"Vzz_1e21_V_per_m2": -19.1, "asymmetry": 0.56, "isotope": "17O", "quadrupole_coupling_size_MHz": 11.8, "highest_NQR_line_MHz": 3.36}, "O8": {"Vzz_1e21_V_per_m2": -18.6, "asymmetry": 0.69, "isotope": "17O", "quadrupole_coupling_size_MHz": 11.5, "highest_NQR_line_MHz": 3.2}, "O9": {"Vzz_1e21_V_per_m2": -19.2, "asymmetry": 0.59, "isotope": "17O", "quadrupole_coupling_size_MHz": 11.9, "highest_NQR_line_MHz": 3.37}, "O10": {"Vzz_1e21_V_per_m2": -19.8, "asymmetry": 0.51, "isotope": "17O", "quadrupole_coupling_size_MHz": 12.3, "highest_NQR_line_MHz": 3.51}}}, "structure": {"cell": {"a": 4.488, "b": 8.905, "c": 12.54, "beta": 99.05}, "sites": [["Sr", "2a", 0.0706, 0, 0.4301], ["Sr", "2a", 0.1216, 0.7769, 0.0786], ["N", "2a", -0.0054, 0.6831, 0.8099], ["N", "2a", 0.422, 0.3786, 0.7653], ["N", "2a", 0.4719, 0.0145, 0.0027], ["N", "2a", 0.4735, 0.7614, 0.4828], ["H", "2a", 0.0896, 0.5695, 0.2823], ["H", "2a", 0.151, 0.8845, 0.672], ["H", "2a", 0.1525, 0.4698, 0.1905], ["H", "2a", 0.3999, 0.0093, 0.6843], ["O", "2a", 0.0017, 0.7113, 0.7122], ["O", "2a", 0.0293, 0.7962, 0.8705], ["O", "2a", 0.1455, 0.3467, 0.7573], ["O", "2a", 0.205, 0.9815, 0.6427], ["O", "2a", 0.2251, 0.5622, 0.2286], ["O", "2a", 0.246, 0.2766, 0.5094], ["O", "2a", 0.2526, 0.4932, 0.9955], ["O", "2a", 0.3797, 0.1393, 0.9633], ["O", "2a", 0.3914, 0.6323, 0.5054], ["O", "2a", 0.4873, 0.4603, 0.6919]], "relaxed_in": "r²SCAN", "starting_structure": "a calculated one from the Materials Project"}, "ground_state": {"method": "r²SCAN", "program": "dft", "energy_above_hull_meV_per_atom": 103, "magnetic_order": "none"}, "notes_on_the_results": {"notes": ["By Löwdin's projections, N1's p orbital along the axis of Vzz holds 1.38 electrons, and the two across it 0.90 each on average; N3's p orbital along the axis of Vzz holds 1.37 electrons, and the two across it 0.92 each on average; N4's p orbital along the axis of Vzz holds 1.37 electrons, and the two across it 0.92 each on average. These counts move charge from anions to cations, so they compare only between sites with like neighbours, and to about 0.03 electron. In our tests such counts followed large changes of a gradient, but not always those of about 10%.", "Where the asymmetry is near 1, Vzz's sign and axis say little."]}, "run_times": {"this_property": ["r²SCAN single point with electric field gradients (40 atoms, 84 k-points): 21 s on 16 vCPUs (AMD EPYC).", "r²SCAN single point (40 atoms, 84 k-points): 33 s on 16 vCPUs (AMD EPYC).", "Together these used 14 vCPU-minutes."]}}